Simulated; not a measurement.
{"formula": "Sr6AsN2I3", "space_group": "C2/m", "property": "refractive index and optical absorption", "method": {"name": "r²SCAN+rVV10 by independent particles, moved to HSE06's gap, without excitons, local fields, phonons or spin–orbit coupling", "program": "dft", "known_error": "In our tests on 54 crystals with direct gaps over 1.2 eV, it missed the refractive index measured below the gap by 3% on average, while Abbe numbers were about a quarter too high, and absorption near the edge was often only half the measured."}, "notes": ["If p, d or f levels of I form a band edge, spin–orbit coupling mixes them, which can brighten a weak or forbidden transition, though not one that parity forbids.", "The onsets share the error of HSE06's gap. In our tests on 150 semiconductors to which it gave 1 to 4 eV, HSE06 missed the measured gap by 0.3 eV on average, and was up to about 1 eV too narrow in ionic ones.", "Coordinates of k are in the reciprocal axes of the conventional cell.", "The remaining notes are on the crystal's structure and ground state.", "The gap in r²SCAN+rVV10 is typically 20 to 30% too narrow, by our tests."], "structure": {"cell": {"a": 7.232, "b": 12.523, "c": 8.145, "beta": 107.28}, "sites": [["Sr", "4i", 0.3093, 0, 0.823], ["Sr", "8j", 0.244, 0.1845, 0.179], ["As", "2a", 0, 0, 0], ["N", "4g", 0, 0.3331, 0], ["I", "2d", 0, 0.5, 0.5], ["I", "4h", 0, 0.1604, 0.5]], "relaxed_in": "r²SCAN+rVV10", "starting_structure": "a calculated one from the Alexandria database"}, "values": {"refractive_index_at_long_wavelengths": 2.28, "electronic_permittivity": 5.19, "refractive_index_at_589_nm": 2.46, "refractive_index_at_589_nm_by_polarisation": {"along a": 2.46, "along b": 2.46, "perpendicular to the ab plane": 2.47}, "birefringence_at_long_wavelengths": 0.028, "birefringence_at_589_nm": 0.017, "abbe_number": null, "onset_of_direct_absorption_at_1_per_μm_eV": 2.69, "onset_above_band_gap_eV": 0.14, "onset_of_direct_absorption_at_10_per_μm_eV": 3.13, "direct_absorption_at_589_nm_per_μm": 0, "efficiency_of_an_ideal_solar_cell_0.5_μm_thick_by_direct_absorption_percent": 9.3}, "ground_state": {"method": "r²SCAN+rVV10", "program": "dft", "energy_above_hull_meV_per_atom": 29, "magnetic_order": "none"}, "notes_on_the_results": {"notes": ["Every transition is moved up by 0.52 eV, which makes the least direct gap 2.56 eV, as in HSE06. That is also its band gap.", "The transition across r²SCAN+rVV10's least direct gap, at the zone-boundary point k = (0, 1, 0), is weak: its Kane energy 2|p|²/m is 0.07 eV, as a mean over polarisations. The first transition at that point whose mean Kane energy is 1 eV or more lies 1.03 eV higher.", "The polarisations' onsets lie close together: their spread, from where one reaches 1 per μm to where all do, is 0.05 eV.", "Up to 10 eV, the mean ε₂, smoothed by 0.1 eV, has peaks of 5.7 at 4.3 eV and 6.8 at 7.6 eV.", "The mean index rises by 0.2195 from 656 to 486 nm, for an Abbe number of 6.7, which doesn't count, since the crystal absorbs at or near those wavelengths.", "Sunlight (AM1.5G) offers 5.6 mA/cm² above the band gap of 2.56 eV, of which a film 500 nm thick on a mirror, with no reflection at its front, absorbs 4.5. With only the radiative loss of a perfect absorber with that gap, a film's efficiency would be 9.3%."]}, "run_times": {"this_property": ["HSE06 single point with band energies (12 atoms, 30 k-points, bands at 4 k-points): 26 s on 16 vCPUs (Intel Xeon).", "r²SCAN+rVV10 single point with independent-particle optics (12 atoms, 48 k-points, 161 bands, k·p interpolation between the k-points): 2.5 min on 4 vCPUs (Intel Xeon).", "r²SCAN+rVV10 single point with independent-particle optics (12 atoms, 48 k-points, 1 k-point for the optics, 53 empty bands): 57 s on 4 vCPUs (Intel Xeon).", "Together these used 21 vCPU-minutes."]}}